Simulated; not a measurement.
{"formula": "Rb2NaTmCl6", "space_group": "Fm-3m", "property": "quasiparticle band gap", "method": {"name": "G₀W₀ from r²SCAN, without phonons or spin–orbit coupling", "program": "our DFT code", "known_error": "In our tests on five crystals with 4f electrons in the core, to which it gave 4 to 7 eV, G₀W₀ from r²SCAN lay 0.4 to 2.2 eV above the measured gap, mostly an edge of absorption, which real 4f levels can lower."}, "notes": ["The 4f electrons of Tm are held in the core, so this is the gap between the other bands, and any 4f level inside it is missed. There is no harder PAW file with that core, so every run has the usual one for Tm.", "Excitons absorb light below this gap: in our calculations on halides by 0.1 eV in a network with a narrow gap, as in PbI₂, and by 0.5 to 2.3 eV where the gap is wide or the complexes are separate, as in NaCl, LiF and Cs₂TiBr₆.", "Our DFT code gives the quasiparticle levels, and our own scripts extrapolate them in plane waves and k-points and interpolate them onto a denser mesh of k-points.", "The remaining notes are on the crystal's structure and ground state.", "A real form can lie above another if it is made at high pressure or temperature. DFT can also misrank two forms, as r²SCAN puts rutile above anatase, and hcp Co above bcc.", "Tm is calculated as trivalent, with its 4f electrons held in the core, so their moment and levels are left out. Its PAW file is pslibrary's, regenerated with an added f projector that was set by agreement with VASP.", "Tm's empty 4f level may really lie below the conduction band, and narrow the gap."], "caution": "Some of these results are doubtful; see the notes after them.", "structure": {"cell": {"a": 10.459}, "sites": [["Rb", "8c", 0.25, 0.25, 0.25], ["Na", "4a", 0, 0, 0], ["Tm", "4b", 0.5, 0.5, 0.5], ["Cl", "24e", 0.2546, 0, 0]], "relaxed_in": "r²SCAN+rVV10", "starting_structure": "a measured one from the Crystallography Open Database"}, "values": {"band_gap_eV": 8.33, "gap_type": "direct, or nearly so", "valence_top_at": "Γ", "conduction_bottom_at": "Γ", "least_direct_gap_eV": 8.33, "numerical_error_eV": 0.07, "quasiparticle_weight_at_valence_top": 0.81, "quasiparticle_weight_at_conduction_bottom": 0.87, "gap_between_the_same_states_in_r²SCAN_eV": 5.97, "gap_between_the_same_states_with_bare_exchange_eV": 13.5}, "ground_state": {"method": "r²SCAN+rVV10", "program": "our DFT code", "energy_above_hull_meV_per_atom": 11, "band_gap_eV": 5.86, "magnetic_order_without_4f_moments": "none"}, "notes_on_the_results": {"notes": ["G₀W₀ starts from r²SCAN without rVV10, whose gap on this structure is 5.95 eV.", "Other k-points, in another valley or along a flat band, lie so near an edge in energy that whether the gap is direct is too close to tell. Taken at face value, the valence band is 0.02 eV lower at X than at Γ.", "On 16 k-points, with the screening and the empty bands cut off at 100 eV, G₀W₀'s gap is an unconverged 7.91 eV. Extrapolating the mesh, from 8 and 16 points, changes that by 0.00 eV. Extrapolating the basis, by runs with harder PAW files and cutoffs of up to 260 eV on a coarser mesh, and by a remainder that is fitted to higher cutoffs in small cells, changes it by +0.42 eV. The numerical error is about ±0.07 eV, mostly from the basis.", "The remaining notes are on the crystal's structure and ground state.", "The crystal's relaxation began in space group I4/mmm with 10 atoms in the primitive cell, and ended within 0.03 Å of the higher symmetry of space group Fm-3m.", "The crystal lies 11 meV per atom above another structure of this formula, one from Alexandria in space group P2_1/c."]}, "run_times": {"this_property": ["Our DFT code, G₀W₀@r²SCAN quasiparticle energies with their ground state, 5 runs (10 atoms): from 12 s (4 k-points, 690 bands, 100 eV screening cutoff) to 45 s (4 k-points, 1,417 bands, 165 eV screening cutoff) on 4 vCPUs, summing to 1.9 min.", "Our DFT code, G₀W₀@r²SCAN quasiparticle energies with their ground state (10 atoms, 4 k-points, 2,763 bands, 260 eV screening cutoff): 44 s on 16 vCPUs (AMD EPYC).", "Our DFT code, r²SCAN+rVV10 single point with band energies (10 atoms, 3×3×3 k-mesh, bands at 1 k-point): 6 s on 4 vCPUs (Intel Xeon).", "Together these used 20 vCPU-minutes."]}}